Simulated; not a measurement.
{"formula": "Sn2SeS", "space_group": "R-3m", "property": "electric field gradients and quadrupole couplings", "method": {"name": "r²SCAN+rVV10", "program": "dft", "known_error": "These runs use's own PAW data, which differ from the ground state's."}, "notes": ["The gradients are for atoms at rest. Vzz is the tensor's principal value of largest size. A coupling is the size of eQVzz/h, for the isotope's tabulated quadrupole moment Q (Stone, IAEA, INDC(NDS)-0833, 2021).", "Spin–orbit coupling is left out, which can move the gradients at and beside Sn. In our tests it moved some heavy elements' by next to nothing, and Bi's in Bi₂Se₃ by over half.", "The remaining notes are on the crystal's structure and ground state.", "The ground state's two gaps alone don't show whether spin–orbit coupling has inverted the bands."], "caution": "Some of these results are doubtful; see the notes after them.", "values": {"sites": {"Sn": {"Vzz_1e21_V_per_m2": -0.08, "asymmetry": 0.0}, "Se": {"Vzz_1e21_V_per_m2": 2.41, "asymmetry": 0.0}, "S": {"Vzz_1e21_V_per_m2": -1.06, "asymmetry": 0.0, "Vzz_axis": "along c", "isotope": "33S", "quadrupole_coupling_size_MHz": 1.78, "highest_NQR_line_MHz": 0.888}}}, "structure": {"cell": {"a": 4.163, "c": 20.379}, "sites": [["Sn", "6c", 0, 0, 0.2467], ["Se", "3a", 0, 0, 0], ["S", "3b", 0, 0, 0.5]], "relaxed_in": "r²SCAN+rVV10", "starting_structure": "a calculated one from the Alexandria database"}, "ground_state": {"method": "r²SCAN+rVV10", "program": "dft", "energy_above_hull_meV_per_atom": 72, "magnetic_order": "none"}, "notes_on_the_results": {"notes": ["By Löwdin's projections in the DFT code, S's p orbital along the axis of Vzz holds 1.55 electrons, and the two across it 1.52 each on average. These counts move charge from anions to cations, so they compare only between sites with like neighbours, and to about 0.03 electron. In our tests an imbalance of under 0.2 electron followed the gradient poorly.", "At Sn and Se, a coarser mesh of k-points may change the gradient by up to a quarter, or by 0.04 × 10²¹ V/m² where it is small.", "The remaining notes are on the crystal's structure and ground state.", "Another structure of this formula, one from the Materials Project in space group Pmc2_1, lies 67 meV per atom below the crystal.", "The ground state's bands, in r²SCAN+rVV10, touch or overlap only slightly, and that functional can close a real gap."]}, "run_times": {"this_property": ["r²SCAN+rVV10 single point with electric field gradients (4 atoms, 10,976 k-points): 2.6 min on 4 vCPUs (Intel Xeon).", "r²SCAN+rVV10 single point with electric field gradients on a coarser k-mesh as a check (4 atoms, 4,000 k-points): 62 s on 4 vCPUs (Intel Xeon).", "r²SCAN+rVV10 single point (4 atoms, 392 k-points): 13 s on 4 vCPUs (Intel Xeon).", "Together these used 16 vCPU-minutes."]}}